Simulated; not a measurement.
{"formula": "CrMoS4", "space_group": "P-6m2", "property": "relaxed structure and formation energy", "method": {"name": "r²SCAN+rVV10", "program": "dft", "known_error": "On layered crystals in our tests, it missed measured formation enthalpies by 0.08 eV per atom and volumes by 1.9% on average. Its competing phases and elements may have used one too. Put on one zero, their energies agreed within 0.13 meV per atom in nine of ten, but about one magnetic run in fifty ended in another state."}, "notes": ["A learned potential took the relaxation's first steps, and DFT finished it. No distortion of lower symmetry was looked for, except any that an order of spins or orbitals brings, so the crystal may be unstable against one.", "The hull is built from a list of measured and predicted phases of these elements, in the same method. Most of those were relaxed by a learned potential and then loosely by DFT, which in a few left the potential's cell as it was.", "In our tests the cohesive energies of 22 transition metals missed by 0.4 eV per atom on average, and a compound carries its elements' errors in proportion.", "A label such as S1 counts that element's sites, in the structure's order.", "Through its 6 S, Cr shares edges with 6 Cr. Through its 6 S, Mo shares edges with 6 Mo.", "The formation energy is relative to antiferromagnetic bcc Cr, bcc Mo and orthorhombic S₈.", "r²SCAN+rVV10 can give a metal moments that are too large, or that the real one lacks, and can choose the wrong order."], "caution": "Some of these results are doubtful; see the notes after them.", "structure": {"cell": {"a": 3.154, "c": 12.312}, "sites": [["Cr", "1a", 0, 0, 0], ["Mo", "1b", 0, 0, 0.5], ["S", "2h", "1/3", "2/3", 0.1173], ["S", "2i", "2/3", "1/3", 0.3732]], "relaxed_in": "r²SCAN+rVV10", "before_relaxation": {"source": "a calculated one from the Open Quantum Materials Database", "space_group": "P-6m2", "cell": {"a": 3.116, "c": 13.268}, "sites": [["Cr", "1a", 0, 0, 0], ["Mo", "1b", 0, 0, 0.5], ["S", "2h", "1/3", "2/3", 0.1091], ["S", "2i", "2/3", "1/3", 0.3803]]}}, "values": {"formation_energy_eV_per_atom": -0.843, "energy_above_hull_meV_per_atom": 95, "cohesive_energy_eV_per_atom": 4.52, "band_gap_eV": 0.0, "states_at_fermi_level_per_eV_per_atom": 0.07, "unenhanced_sommerfeld_coefficient_mJ_per_K2_per_mol_of_atoms": 0.16, "density_g_per_cm3": 4.33, "volume_Å3_per_atom": 17.67, "magnetic_order": "antiferromagnetic", "kind_of_order_is_decided_in_this_method": true, "net_moment_μB_per_formula_unit": 0.0, "dimensions_of_bonding": 2, "is_polar": false, "nearest_neighbours_Å": {"Cr–S": 2.32, "Mo–S": 2.4}, "neighbours": {"Cr": "6 S at 2.32 Å [CrS₆ trigonal prism]", "Mo": "6 S at 2.40 Å and 6 Mo at 3.15 Å [MoS₆ trigonal prism]", "S1": "3 Cr at 2.32 Å", "S2": "3 Mo at 2.40 Å"}, "shortest_distances_of_other_pairs_Å": {"Cr–Cr": 3.15}, "lowest_mixture_of_other_formulas": [{"formula": "MoS2", "space_group": "P6_3/mmc", "share_of_atoms": 0.5, "formation_energy_eV_per_atom": -0.991, "structure_is_from": "the Materials Project"}, {"formula": "Cr2S3", "space_group": "R-3", "share_of_atoms": 0.417, "formation_energy_eV_per_atom": -1.059, "structure_is_from": "the Materials Project"}, {"formula": "S", "share_of_atoms": 0.083}], "energy_above_that_mixture_meV_per_atom": 95}, "notes_on_the_results": {"notes": ["The states at the Fermi level are averaged over about 0.1 eV. Its bands overlap so little that this average may be what gives it most of them, so they and the Sommerfeld coefficient are only rough.", "The strongest bonds, judged by their lengths, form layers, and the shortest contact between those is S–S at 3.64 Å.", "Another structure of this formula, one built by analogy in space group P-3m1, lies 2 meV per atom above the crystal, which counts as a tie, and has nearly the same volume.", "A non-collinear magnetic order, of which none was calculated, is likely to be lower.", "Any gap is under 0.05 eV, as the valence and conduction bands touch or nearly do. They are at most 0.04 eV apart.", "Its bands, in r²SCAN+rVV10, touch or overlap only slightly, and that functional can close a real gap."]}, "run_times": {"relaxation_and_ground_state": ["The learned potential PET-OMat, first guess at the structure, which DFT may not use (6 atoms): 10 s on 4 vCPUs (AMD EPYC).", "r²SCAN+rVV10 single point, 17 runs: from 7 s (6 atoms, 243 k-points, light settings) to 23 s (12 atoms, 162 k-points, spin-polarised, light settings) on 4 vCPUs (AMD EPYC), summing to 3.1 min.", "r²SCAN+rVV10 single point, 12 runs (light settings): from 11 s (12 atoms, 288 k-points, spin-polarised) to 32 s (24 atoms, 100 k-points, spin-polarised) on 16 vCPUs (AMD EPYC), summing to 3.9 min.", "r²SCAN+rVV10 relaxation, 14 runs (spin-polarised): from 7 s (6 atoms, 432 k-points, 2 steps) to 66 s (24 atoms, 256 k-points, 2 steps) on 16 vCPUs, summing to 6.6 min.", "r²SCAN+rVV10 relaxation, 3 runs (6 atoms): from 7 s (243 k-points, 2 steps) to 14 s (243 k-points, 8 steps) on 4 vCPUs (AMD EPYC), summing to 30 s.", "r²SCAN+rVV10 single point with band energies, 2 runs (24 atoms, 256 k-points, spin-polarised): 65 s (bands at 14 k-points) and 2.5 min (bands at 128 k-points) on 16 vCPUs (AMD EPYC).", "Together these used 4.0 vCPU-hours."]}}